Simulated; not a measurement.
{"formula": "K2Mn(SO4)2·2H2O", "space_group": "P-1", "property": "relaxed structure and ground state", "method": {"name": "HSEsol", "program": "dft", "in_general": "The crystal is relaxed with density functional theory in a plane-wave PAW code, using HSEsol, a hybrid of PBEsol with a quarter of exact exchange at short range, with spin. DFT starts from a learned potential's guess (PET-MAD or PET-OMat) where that lies near the starting structure, and from the starting structure too where the guess goes far. A few collinear magnetic orders are tried wherever a moment survives, and the relaxation keeps the starting symmetry unless such an order lowers it. All this is at 0 K, for perfectly ordered crystals, without zero-point energy, spin–orbit coupling, a Hubbard U or long-range dispersion forces. Here r²SCAN relaxes each crystal first and searches its magnetic orders. HSEsol then relaxes it again on a coarser k-mesh, and its energy is corrected to the usual mesh by the change that r²SCAN shows between the two. In HSE06, where we tested it, that leaves an error of about 2 meV per atom in an insulator, and up to 20 in a metal. Where both functionals give a crystal no moments and a gap of over 0.15 eV, and r²SCAN shows that the coarser mesh displaces its structure, that is corrected in the same way.", "caveats": ["HSEsol keeps HSE06's screening length, which HSE06's authors chose partly by its agreement with 13 solids' measured band gaps, and this crystal may have been among them."]}, "structure": {"cell": {"a": 6.493, "b": 7.344, "c": 10.634, "alpha": 72.59, "beta": 74.08, "gamma": 69.03}, "sites": [["K", "2i", 0.2036, 0.2487, 0.1004], ["K", "2i", 0.269, 0.7364, 0.4296], ["Mn", "2i", 0.2464, 0.0337, 0.75], ["H", "2i", 0.1588, 0.4317, 0.7108], ["H", "2i", 0.2655, 0.6616, 0.8642], ["H", "2i", 0.3769, 0.6784, 0.7102], ["H", "2i", 0.3623, 0.3341, 0.7921], ["S", "2i", 0.2621, 0.7767, 0.0743], ["S", "2i", 0.2629, 0.2295, 0.413], ["O", "2i", 0.0647, 0.3666, 0.3596], ["O", "2i", 0.1126, 0.8738, 0.184], ["O", "2i", 0.1563, 0.6568, 0.0403], ["O", "2i", 0.1899, 0.1126, 0.5472], ["O", "2i", 0.2408, 0.7325, 0.7733], ["O", "2i", 0.2894, 0.3162, 0.7286], ["O", "2i", 0.308, 0.9352, 0.9558], ["O", "2i", 0.3905, 0.0878, 0.3241], ["O", "2i", 0.4083, 0.3381, 0.4208], ["O", "2i", 0.4748, 0.6517, 0.1172]], "relaxed_in": "HSEsol", "starting_structure": "a measured one from the Crystallography Open Database", "before_relaxation": {"space_group": "P-1", "cell": {"a": 6.574, "b": 7.332, "c": 10.7, "alpha": 72.89, "beta": 73.91, "gamma": 69.77}, "sites": [["K", "2i", 0.2094, 0.2512, 0.0997], ["K", "2i", 0.265, 0.734, 0.4267], ["Mn", "2i", 0.2475, 0.0274, 0.7495], ["H", "2i", 0.181, 0.409, 0.7205], ["H", "2i", 0.271, 0.668, 0.841], ["H", "2i", 0.335, 0.685, 0.718], ["H", "2i", 0.337, 0.327, 0.7836], ["S", "2i", 0.254, 0.7761, 0.0755], ["S", "2i", 0.2665, 0.2269, 0.4162], ["O", "2i", 0.0743, 0.3671, 0.363], ["O", "2i", 0.1087, 0.8808, 0.1824], ["O", "2i", 0.1417, 0.6583, 0.0441], ["O", "2i", 0.1894, 0.1053, 0.5476], ["O", "2i", 0.238, 0.7229, 0.7717], ["O", "2i", 0.2877, 0.3141, 0.7306], ["O", "2i", 0.3091, 0.9291, 0.9554], ["O", "2i", 0.3931, 0.089, 0.3244], ["O", "2i", 0.412, 0.3316, 0.4296], ["O", "2i", 0.4595, 0.6484, 0.1208]]}}, "values": {"volume_Å3_per_atom": 11.68, "density_g_per_cm3": 2.7, "formation_energy_eV_per_atom": -1.687, "band_gap_eV": 5.71, "least_direct_gap_eV": 5.91, "magnetic_order": "antiferromagnetic", "net_spin_moment_μB_per_formula_unit": 0.0, "largest_atomic_spin_moment_μB": 4.25}, "measured": ["Measured at an unlisted temperature: a = 6.574 Å, b = 7.332 Å, c = 10.700 Å, α = 72.89°, β = 73.91° and γ = 69.77° (Zeitschrift für Kristallographie 217, 242, 2002; COD 8103745). The relaxed volume is 2.2% smaller. In the measured cell, the relaxed fractional coordinates put every atom but H within 0.11 Å of its measured place, and every H within 0.26 Å. A measured place of H is often rough, above all where it was found with X-rays, which hardly see H and put it too near the atom that it is bonded to."], "notes_on_the_results": {"notes": ["Relaxed K₂Mn(SO₄)₂·2H₂O: space group P-1, 38 atoms in the primitive cell, 11.68 Å³ per atom, 2.70 g/cm³", "Neighbours: K1 has 9 O at 2.72 to 2.94 Å. K2 has 8 O at 2.75 to 3.19 Å [1 more O at 3.38 Å]. Mn has 6 O at 2.13 to 2.21 Å [MnO₆ octahedron, angles 84 to 96°]. H1 and H2 have 1 O at 0.98 Å, and face 1 O at 1.80 to 1.81 Å (O–H···O 145 to 167°). H3 and H4 have 1 O at 0.98 to 0.99 Å, and face 1 O at 1.66 to 1.68 Å (O–H···O 162 to 170°). S1 and S2 have 4 O at 1.46 to 1.49 Å. O1, O3 and O9 have 1 S at 1.46 to 1.47 Å and 2 K at 2.76 to 2.94 Å. O2, O7 and O8 have 1 S at 1.48 to 1.49 Å, 1 Mn at 2.15 to 2.21 Å (S–O–Mn 132 to 135°) and 2 K at 2.72 to 2.94 Å. O4 has 1 S at 1.48 Å, 1 Mn at 2.16 Å (S–O–Mn 140°) and 2 K at 2.75 and 3.19 Å. O5 and O6 have 2 H at 0.98 to 0.99 Å (108 to 110° apart), 1 Mn at 2.13 to 2.16 Å and 1 K at 2.80 to 2.86 Å. O10 has 1 S at 1.47 Å and 1 K at 2.77 Å. The shortest K–S distance is 3.35 Å, K–Mn 3.87 Å and K–K 3.90 Å.", "DFT ends in this structure both from the starting structure and from a learned potential's guess. Those two relaxations were in r²SCAN, from whose result HSEsol went on.", "Formation energy: −1.687 eV per atom, from bcc K (space group Im-3m), antiferromagnetic δ-Mn (space group Im-3m, not its usual form), H₂ molecules, orthorhombic S₈ (space group Fddd) and O₂ molecules.", "Magnetism: antiferromagnetic, with no net moment. Spins are opposed in all of the Mn–Mn pairs at 5.38 Å and in all at 5.49 Å. The spins form alternating (001) layers, 5.0 Å apart. The moments within atomic spheres, whose radii are about 0.4 of each atom's shortest bond and so grow with it, are Mn ±4.25 μB. r²SCAN searched the magnetic orders from 16 collinear starts, and its best with opposed spins was then relaxed in HSEsol, as were parallel spins. In HSEsol it lies 2.1 meV per Mn below them. In r²SCAN itself, the best order with opposed spins lies 3.3 meV per Mn below parallel spins.", "r²SCAN had relaxed the crystal to 11.82 Å³ per atom.", "Band gap (HSEsol): 5.71 eV, indirect, from the zone-boundary point k = (0.5, 0.5, 0) to Γ. The least direct gap is 5.91 eV, at Γ. On this structure r²SCAN's gap is 3.91 eV, and direct, at the zone-boundary point k = (0.5, 0.5, 0). Here k is in the reciprocal axes of the conventional cell."]}, "run_times": {"this_calculation": ["The learned potential PET-OMat, first guess at the structure, which DFT may not use (38 atoms): 15 s on 4 vCPUs (Intel Xeon).", "r²SCAN single point, 30 runs (spin-polarised): from 6 s (38 atoms, 18 k-points, light settings) to 49 s (38 atoms, 90 k-points) on 16 vCPUs, summing to 8.3 min.", "r²SCAN relaxation, 2 runs (38 atoms, 18 k-points, spin-polarised, 7 steps): 20 to 22 s each on 16 vCPUs (AMD EPYC).", "HSEsol single point, 4 runs (38 atoms, 12 k-points, spin-polarised): 4.6 to 6.2 min each on 16 vCPUs (AMD EPYC), summing to 22 min.", "PBEsol+U single point, 2 runs (38 atoms, 8 k-points, spin-polarised): 30 to 38 s each on 4 vCPUs (Intel Xeon).", "HSEsol relaxation, 2 runs (38 atoms, 12 k-points, spin-polarised, 10 steps): 33 to 38 min each on 16 vCPUs.", "r²SCAN single point with band energies, 2 runs (38 atoms, 90 k-points, spin-polarised): 63 s (bands at 46 k-points) and 3.0 min (bands at 115 k-points) on 16 vCPUs.", "HSEsol single point with band energies (38 atoms, 18 k-points, bands at 2 k-points, spin-polarised): 5.7 min on 16 vCPUs (AMD EPYC).", "Together these used 30 vCPU-hours."]}}